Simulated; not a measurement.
{"formula": "SrCa4Se5", "space_group": "C2/m", "property": "surface energy and band edges", "of": {"face": "(3 1 -2)", "termination": "SrCa4Se5, with SrCa4Se5 at 2.99 Å beneath it as cut"}, "method": {"name": "r²SCAN+rVV10 on a slab, with HSE06 for the band edges that are marked so", "program": "dft", "known_error": "In our tests on ten faces, ionisation energies were on average 0.4 eV off in HSE06 and 0.8 in r²SCAN, and up to 1.1 and 1.7 too low (MgO), and seven faces' affinities 0.3 and 0.4 eV off on average, and up to 0.9 and 1.2; the surface energy is untested."}, "notes": ["The cut breaks 9.0 Ca–Se (2.94 to 2.99 Å) and 2.2 Sr–Se (3.06 Å) bonds per nm², for the two new faces together.", "The slab is bare and stoichiometric. A learned potential (PET-OMat) chose its cut and starting positions, from which r²SCAN+rVV10 relaxed it, with its middle held. A reconstruction may have been missed.", "The remaining notes are on the crystal's structure and ground state.", "The gap in r²SCAN+rVV10 is typically 20 to 30% too narrow, by our tests."], "structure": {"cell": {"a": 14.016, "b": 4.225, "c": 10.356, "beta": 119.49}, "sites": [["Sr", "2a", 0, 0, 0], ["Ca", "4i", 0.2005, 0, 0.7968], ["Ca", "4i", 0.4012, 0, 0.5994], ["Se", "2c", 0, 0, 0.5], ["Se", "4i", 0.203, 0, 0.3069], ["Se", "4i", 0.3953, 0, 0.1047]], "relaxed_in": "r²SCAN+rVV10", "starting_structure": "a calculated one from the Alexandria database", "slab": {"atoms": 60, "thickness_A": 17.9, "surface_cell": {"a": 9.45, "b": 9.45, "gamma": 90.0}}}, "values": {"surface_energy_J_per_m2": 0.55, "ionisation_energy_eV": 4.89, "electron_affinity_eV": 2.42, "ionisation_energy_hse06_eV": 5.14, "electron_affinity_hse06_eV": 2.17, "gap_at_face_eV": 2.47, "tensile_surface_stress_averaged_over_directions_N_per_m": 0.9, "outer_atoms_move_out_from_slab_middle_A": {"Se": 0.04, "Ca": -0.11, "Sr": 0.05}}, "ground_state": {"method": "r²SCAN+rVV10", "program": "dft", "energy_above_hull_meV_per_atom": 9, "magnetic_order": "none"}, "run_times": {"this_property": ["The learned potential PET-OMat, first guess at the structure, which DFT may not use (10 atoms): 7 s on 4 vCPUs (AMD EPYC).", "The learned potential PET-OMat, screening and relaxations of candidate slabs, 3 runs (at most 128 atoms): from 25 s (1 face) to 3.4 min (18 faces) on 16 vCPUs (AMD EPYC), summing to 4.5 min.", "r²SCAN+rVV10 relaxation in a fixed cell, 6 runs (4 k-points, cell with vacuum): from 28 s (40 atoms, 4 steps) to 57 s (60 atoms, 4 steps) on 16 vCPUs, summing to 4.3 min.", "r²SCAN+rVV10 single point, 9 runs (cell with vacuum): from 22 s (40 atoms, 4 k-points) to 77 s (80 atoms, 4 k-points) on 16 vCPUs (Intel Xeon), summing to 6.0 min.", "r²SCAN+rVV10 single point, 3 runs (10 atoms): from 16 s (48 k-points) to 39 s (81 k-points) on 4 vCPUs (Intel Xeon), summing to 93 s.", "r²SCAN+rVV10 single point with band energies, 3 runs (cell with vacuum): from 91 s (60 atoms, 9 k-points, bands at 14 k-points) to 3.8 min (80 atoms, 4 k-points, bands at 14 k-points) on 16 vCPUs (Intel Xeon), summing to 8.3 min.", "r²SCAN+rVV10 single point with band energies, 2 runs (10 atoms, bands at 1 k-point): 11 s (30 k-points) and 18 s (36 k-points) on 4 vCPUs (Intel Xeon).", "HSE06 single point with band energies (10 atoms, 36 k-points, bands at 3 k-points): 57 s on 16 vCPUs (Intel Xeon).", "HSE06 single point, 3 runs (cell with vacuum): from 2.1 min (40 atoms, 4 k-points) to 3.1 min (50 atoms, 2 k-points) on 16 vCPUs (Intel Xeon), summing to 7.5 min.", "Together these used 8.6 vCPU-hours.", "These runs were for 3 cuts of its faces together."]}}